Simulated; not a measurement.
{"formula": "Mg2RhPt", "space_group": "P4/mmm", "property": "plasma frequency and Fermi velocity", "method": {"name": "r²SCAN", "program": "The DFT code and BoltzTraP2 26.3.1", "known_error": "In our tests on 28 metals, its plasma frequencies missed the measured ones by 13% in the median and were mostly too high, most of all in the magnets Fe and FeSn, at 1.7 and 2.6 times the measured."}, "notes": ["BoltzTraP2 interpolated the bands from 315 irreducible k-points. The sums over the Fermi surface are at 300 K, without spin–orbit coupling. The plasma frequency is Drude's, unscreened. All electrons are taken to have one mean free path λ, which isn't calculated. Correlations that make electrons heavier are left out."], "structure": {"cell": {"a": 4.353, "c": 3.169}, "sites": [["Mg", "2e", 0, 0.5, 0.5], ["Rh", "1a", 0, 0, 0], ["Pt", "1c", 0.5, 0.5, 0]], "relaxed_in": "r²SCAN", "starting_structure": "a calculated one from the Open Quantum Materials Database"}, "values": {"plasma_frequency_eV": 6.06, "rms_fermi_velocity_1e5_m_per_s": 8.54, "resistivity_times_mean_free_path_1e-16_ohm_m2": 12.4, "lowest_plasma_frequency_eV": 5.91, "highest_plasma_frequency_eV": 6.13, "resistivity_times_mean_free_path_along_best_axis_1e-16_ohm_m2": 11.7, "resistivity_times_mean_free_path_along_worst_axis_1e-16_ohm_m2": 14.0}, "ground_state": {"method": "r²SCAN", "program": "dft", "energy_above_hull_meV_per_atom": 15, "magnetic_order": "none"}, "notes_on_the_results": {"notes": ["The plasma frequency is 6.13 eV in the ab plane and 5.91 along c, with a root mean square of 6.06. On their own k-mesh, these sums have 0.29 states per eV and atom at the Fermi level.", "The resistivity times λ is 11.7 × 10⁻¹⁶ Ω m² in the ab plane and 14.0 along c, with a harmonic mean of 12.4.", "The remaining notes are on the crystal's structure and ground state.", "The crystal lies 15 meV per atom above another structure of this formula, one from the Materials Project in space group Fm-3m."]}, "run_times": {"this_property": ["r²SCAN single point with band energies, 3 runs (4 atoms, 768 k-points): from 9 s (bands at 315 k-points) to 11 s (bands at 320 k-points) on 4 vCPUs (Intel Xeon), summing to 31 s.", "BoltzTraP2, band interpolation and Boltzmann transport, 2 runs (4 atoms): 11 s (4 bands, 125 irreducible k-points) and 11 s (5 bands, 315 irreducible k-points) on 4 vCPUs (Intel Xeon).", "Together these used 3.5 vCPU-minutes."]}}